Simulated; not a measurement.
{"formula": "Eu3ReO6", "space_group": "P2_1/c", "property": "magnetic ground state among collinear orders", "method": {"name": "r²SCAN", "program": "dft", "known_error": "On compounds whose moments are Eu's in our tests, it told rightly whether a magnet has a net moment or is an antiferromagnet in 40 of 65, gave a net moment to 25 of the 51 antiferromagnets, and gave moments to all 6 that have no magnetic order. Its competing phases and elements may have used any of our builds. Put on one zero, their energies agreed within 0.13 meV per atom in nine of ten, but about one magnetic run in fifty ended in another state."}, "notes": ["The moments are spins alone, and a site's is that within a sphere whose radius is about 0.4 of its atom's shortest bond. That holds only a third to three quarters of a 4d or 5d ion's spin.", "A label such as Eu1 counts that element's sites, in the structure's order.", "The values with spin–orbit coupling rest on a further run, with no atom moved and the spins started along c. All the others leave it out.", "The polarisation is averaged over about 0.1 eV.", "r²SCAN can make the volume of a compound of divalent Eu 5% too small.", "The magnetic orders were compared without spin–orbit coupling, which is strong on Re, and can change which is lowest.", "r²SCAN can give a metal moments that are too large, or that the real one lacks, and can choose the wrong order."], "caution": "Some of these results are doubtful; see the notes after them.", "values": {"magnetic_order": "ferromagnetic", "kind_of_order_is_decided_in_this_method": true, "net_moment_μB_per_formula_unit": 22.0, "magnetisation_T": 1.83, "site_moments_μB": {"Eu1": 6.3, "Eu2": 6.46, "Re": 1.08}, "spin_polarisation_at_fermi_level_percent": 100, "whole_band_gap_of_the_insulating_spin_eV": 3.62, "with_spin_orbit": {"sizes_of_spin_moments_μB": {"Eu": {"from": 6.27, "to": 6.43}, "Re": 1.06}, "net_spin_moment_μB_per_formula_unit": 21.87}, "without_it_on_the_same_k_points": {"sizes_of_spin_moments_μB": {"Eu": {"from": 6.3, "to": 6.46}, "Re": 1.08}, "net_spin_moment_μB_per_formula_unit": 22.0}, "list_of_orders": [{"order": "parallel spins", "energy_meV_per_magnetic_atom": 0}, {"order": "spins opposed in all of the Re–Re pairs at 5.74 Å, half at 5.79 Å and none of the Eu1–Eu2 pairs at 3.35 Å", "energy_meV_per_magnetic_atom": 10.4}, {"order": "spins opposed in none of the Re–Re pairs at 5.74 Å, all at 5.79 Å and all of the Eu1–Eu2 pairs at 3.35 Å", "energy_meV_per_magnetic_atom": 11.5}, {"order": "Eu opposed to Re", "energy_meV_per_magnetic_atom": 62}]}, "structure": {"cell": {"a": 5.737, "b": 5.942, "c": 10.105, "beta": 125.63}, "sites": [["Eu", "2a", 0, 0, 0], ["Eu", "4e", 0.2331, 0.0584, 0.7531], ["Re", "2d", 0.5, 0, 0.5], ["O", "4e", 0.163, 0.1827, 0.4404], ["O", "4e", 0.2633, 0.7208, 0.4363], ["O", "4e", 0.3905, 0.0423, 0.275]], "relaxed_in": "r²SCAN", "starting_structure": "a calculated one from the Open Quantum Materials Database"}, "ground_state": {"method": "r²SCAN", "program": "dft", "energy_above_hull_meV_per_atom": 25}, "notes_on_the_results": {"notes": ["By their coarse meshes of k-points, the list's energies can be several meV off.", "Its Eu has a moment of about 6 μB, which marks it as trivalent, or nearly so. The real trivalent ion has no moment in its ground state, since its orbital moment, which is left out here, cancels its spin. r²SCAN also puts its one empty majority-spin 4f level at or just above the Fermi level, which closes any real gap or makes it far too narrow.", "This is the lowest state found from 12 collinear starts. The list's distances and energies, per Eu or Re atom, are from rougher runs with fewer k-points, on the structure relaxed from parallel spins. With the two compared states relaxed and with the full k-points, the best other state lies 8.9 meV per Eu or Re atom higher. The list leaves out further states, from +13.9 up.", "It is a half-metal, with its gap in the minority spin. r²SCAN puts europium's filled 4f states too high, which often closes a gap, and then makes its magnetic order and spin polarisation unreliable. In that functional the crystal's electrons nearly fill whole bands, so the real one may well be a semiconductor."]}}